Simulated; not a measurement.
{"material": "amorphous SiO₂/largely crystalline HfO₂ with an oxide layer of 75% Ge and 25% Ce", "family": "dipole layers between amorphous silica and largely crystalline hafnia", "design": {"dopant": "Ge", "codopant": "Ce", "share": 25}, "added_cations_1e14_per_cm2": {"Ce": 1.81, "Ge": 5.44}, "method": "Learned potentials made this structure. NEP89 quenched the two films, and PET-MAD relaxed them, and then, with every mass set to 25 u, melted the middle of the stack at 5000 K, held it at 3200 K for 4.5 ps, cooled it to 1400 K in 9 ps and then to 100 K, and relaxed it. r²SCAN at 500 eV (PAW, Γ point, dipole correction) then relaxed it for up to 12 steps, towards 0.12 eV/Å. Atoms tagged 0 stayed where the potentials put them, and those tagged 2 moved as one body. The undoped stacks' and crystalline oxides' values were calculated beforehand in the DFT code, with the same PAW files. A threshold shift is the vacuum step of a blank, which is the same stack with a layer of HfO₂, less this stack's.", "check_against_measurements": "This method missed its check: for six elements, differences between mean shifts were 0.32 V off, where 0.25 was allowed and predicting no change gives 0.44. That supports a large change's direction, and not its size. The other quantities are unchecked. No measured shift was compared for Ce. No measured shift was compared for Ge.", "limits": "There is no silicon channel, gate metal or fixed charge, and the layer was put at the interface by hand. The potentials have no explicit long-range electrostatics. PET-MAD's energies favour large dipoles more than r²SCAN's do, so it probably exaggerates differences between layers. The slab's free faces can set its gap. The melt's height is fixed by an assumed volume for each oxide, which the added thickness mostly repeats.", "note": "This is one small glass. Its step scatters from glass to glass by 0.6 to 1.2 V, depending on the layer, so only the mean of many is a prediction. A state's shares are as the DFT code divides it among the atoms, and another division would give other shares.", "zero_of_the_shifts": "The blank only adds HfO₂ to HfO₂, which should shift nothing, yet its vacuum step lies 0.26 ± 0.05 V from that of the stack with no layer, for an unknown cause. So the zero of these shifts is unsure by about that much, and those from the blank were mostly more negative than the measured ones.", "threshold_shift_of_all_cells_V": {"mean": -0.281, "standard_error": 0.07, "cells": 121, "mean_from_the_stack_with_no_layer": -0.006}, "r2SCAN": {"vacuum_step_hafnia_less_silica_eV": -1.505, "slab_gap_eV": 1.69, "highest_filled_state_shares": {"Si": 0.0, "O": 0.93, "Hf": 0.02, "Ge": 0.01, "Ce": 0.04}, "lowest_empty_state_shares": {"Si": 0.0, "O": 0.03, "Hf": 0.0, "Ge": 0.0, "Ce": 0.96}, "threshold_shift_V": -0.189, "largest_force_left_eV_per_angstrom": 0.106, "dopants": {"Ce": {"effective_coordination_number": 4.9, "oxygen_bond_angstrom": 2.229, "share_of_its_oxygens_on_Si": 0.09, "share_of_its_oxygens_on_Hf": 0.73}, "Ge": {"effective_coordination_number": 4.22, "oxygen_bond_angstrom": 1.789, "share_of_its_oxygens_on_Si": 0.29, "share_of_its_oxygens_on_Hf": 0.62}}, "Si_O_Si_bridges": 43, "oxygens_on_one_Si": 10, "O_O_bonds": 0}, "structure_from_the_learned_potentials": {"cell_angstrom": [10.5, 10.5, 29.0], "elements": "Si O O O O O Si O O O O O Si Si O Si O O O Si O O O Si O Si Si Si O O Si Si O Si Si Si O O O Si Si O Si O O Si O O O O O Si O Si O O O O Si O Si O Si O O O O O O O O O O O O O O O Hf Hf O O O O O Hf Hf Hf Hf O O O O O O O Hf O Hf Hf O Hf O Hf Hf O O O O O Hf O O O O O O Hf O O O Hf O O Hf Hf O Hf O O Hf O Hf Hf O Hf O O O O O O Hf Hf O O O Ge O O Ce Ge O Ge O O O O Ge O O Ge O O Ce O Ge O", "tags": "110111110011111110000100100001110110001000001000001010101010001011100111111222121221212111212211212222212221112112122112121111122212212211122211111111111111111111111111", "positions_angstrom": [[0.845, 1.938, 11.431], [9.636, 7.024, 11.163], [5.498, 1.942, 7.754], [9.206, 9.782, 11.473], [5.567, 8.309, 11.845], [3.673, 7.678, 10.008], [2.495, 6.722, 9.444], [5.787, 10.127, 14.205], [8.62, 5.064, 6.655], [3.021, 6.167, 7.961], [4.357, 1.79, 12.386], [8.73, 4.344, 11.376], [4.851, 8.667, 10.446], [7.801, 3.345, 12.295], [2.447, 0.075, 14.631], [8.565, 4.453, 15.056], [7.294, 6.336, 11.905], [2.45, 4.68, 5.752], [6.457, 4.384, 7.984], [3.416, 8.642, 6.216], [3.221, 0.674, 7.394], [8.177, 5.884, 9.265], [1.993, 8.897, 7.012], [6.089, 3.212, 6.932], [8.837, 6.875, 18.16], [8.752, 9.887, 7.277], [2.376, 6.126, 6.446], [6.188, 8.374, 7.767], [5.011, 3.895, 5.929], [3.873, 1.94, 9.86], [2.198, 4.768, 12.012], [3.636, 1.036, 11.163], [9.232, 0.253, 5.977], [8.476, 5.891, 10.858], [9.734, 8.363, 12.126], [0.744, 7.982, 7.538], [3.233, 3.182, 7.747], [9.786, 8.64, 7.449], [1.138, 7.558, 9.07], [7.53, 5.58, 7.771], [8.826, 3.444, 6.556], [0.48, 1.343, 7.595], [0.002, 1.269, 6.035], [3.533, 9.895, 5.185], [2.174, 5.7, 10.663], [3.462, 3.5, 6.148], [7.404, 2.807, 6.084], [4.726, 8.61, 7.149], [8.807, 0.345, 8.596], [3.287, 2.171, 5.241], [3.666, 7.0, 18.207], [3.953, 1.818, 8.296], [2.055, 0.864, 11.367], [2.821, 0.724, 5.788], [3.743, 4.395, 12.339], [9.991, 2.781, 5.628], [7.885, 1.798, 11.79], [9.069, 2.975, 8.098], [7.605, 6.895, 13.4], [6.768, 6.92, 7.348], [9.789, 1.638, 8.655], [0.836, 6.633, 6.608], [4.826, 3.298, 12.83], [7.237, 9.408, 7.103], [4.249, 10.12, 10.76], [10.425, 1.858, 10.104], [1.426, 3.418, 11.594], [3.229, 7.18, 5.535], [1.272, 0.677, 5.274], [8.343, 5.869, 14.348], [6.233, 3.718, 12.145], [6.045, 8.622, 9.356], [7.803, 9.132, 16.275], [8.896, 5.246, 20.143], [6.254, 1.47, 20.208], [10.049, 5.232, 23.766], [1.992, 5.238, 23.805], [7.56, 3.49, 21.997], [5.513, 3.19, 16.32], [0.844, 10.483, 23.385], [7.479, 4.346, 16.286], [10.087, 3.482, 21.808], [1.993, 8.732, 23.805], [0.899, 5.261, 19.845], [4.794, 5.244, 23.746], [10.34, 0.03, 19.675], [3.425, 8.737, 22.27], [1.779, 8.699, 14.409], [2.37, 8.745, 18.568], [3.73, 5.046, 19.917], [4.795, 1.744, 23.748], [3.539, 8.4, 20.217], [10.086, 6.984, 21.809], [4.835, 6.989, 21.788], [5.188, 8.832, 16.451], [8.955, 1.729, 20.215], [8.677, 5.24, 22.293], [8.855, 8.723, 20.054], [8.677, 1.74, 22.292], [0.845, 6.985, 23.387], [7.562, 6.992, 21.997], [6.085, 10.492, 23.38], [4.794, 8.742, 23.744], [2.512, 1.727, 18.561], [0.846, 3.484, 23.387], [2.306, 10.484, 21.987], [4.834, 3.487, 21.792], [1.387, 0.064, 18.144], [8.954, 0.103, 18.232], [3.85, 10.461, 18.788], [6.087, 3.491, 23.38], [8.569, 0.32, 14.191], [6.364, 6.938, 18.072], [7.234, 5.242, 23.81], [8.846, 3.424, 18.333], [2.309, 3.487, 21.99], [10.05, 8.74, 23.764], [7.658, 5.189, 18.459], [1.495, 3.459, 18.186], [1.996, 1.734, 23.804], [3.785, 2.324, 19.99], [6.087, 6.992, 23.377], [3.858, 2.109, 16.967], [1.151, 7.068, 18.185], [5.054, 6.998, 19.71], [2.254, 5.37, 18.275], [6.206, 5.156, 19.986], [3.426, 1.737, 22.273], [7.237, 1.743, 23.815], [7.558, 10.494, 21.998], [10.374, 3.486, 19.691], [7.234, 8.743, 23.81], [3.425, 5.239, 22.272], [7.633, 8.754, 18.271], [2.306, 6.987, 21.985], [8.676, 8.743, 22.291], [0.978, 1.752, 19.998], [5.008, 3.287, 14.425], [0.864, 8.786, 19.947], [4.833, 10.49, 21.791], [10.054, 1.734, 23.761], [10.085, 10.48, 21.806], [10.215, 7.018, 19.663], [7.625, 1.652, 18.678], [10.145, 4.482, 15.482], [6.108, 8.776, 19.916], [6.699, 1.419, 16.117], [0.952, 5.607, 15.043], [8.25, 3.369, 13.873], [2.261, 5.415, 16.193], [3.974, 0.007, 16.015], [5.384, 10.449, 19.778], [6.445, 10.493, 18.262], [5.048, 3.673, 19.924], [6.214, 7.271, 14.19], [3.664, 8.062, 13.979], [1.522, 5.394, 13.349], [0.573, 7.289, 15.116], [5.261, 8.595, 13.503], [6.119, 3.269, 18.42], [0.702, 8.635, 12.721], [8.972, 0.658, 12.539], [2.644, 8.716, 16.437], [4.73, 4.94, 16.852], [4.567, 6.897, 16.193], [8.587, 8.155, 13.285], [7.29, 10.451, 15.301], [10.466, 1.541, 12.717]]}, "structure_after_r2SCAN": {"cell_angstrom": [10.5, 10.5, 29.0], "elements": "Si O O O O O Si O O O O O Si Si O Si O O O Si O O O Si O Si Si Si O O Si Si O Si Si Si O O O Si Si O Si O O Si O O O O O Si O Si O O O O Si O Si O Si O O O O O O O O O O O O O O O Hf Hf O O O O O Hf Hf Hf Hf O O O O O O O Hf O Hf Hf O Hf O Hf Hf O O O O O Hf O O O O O O Hf O O O Hf O O Hf Hf O Hf O O Hf O Hf Hf O Hf O O O O O O Hf Hf O O O Ge O O Ce Ge O Ge O O O O Ge O O Ge O O Ce O Ge O", "tags": "110111110011111110000100100001110110001000001000001010101010001011100111111222121221212111212211212222212221112112122112121111122212212211122211111111111111111111111111", "positions_angstrom": [[0.841, 1.774, 11.412], [9.669, 6.673, 11.183], [5.498, 1.942, 7.754], [9.182, 9.451, 11.379], [5.59, 7.979, 11.746], [3.61, 7.667, 9.999], [2.464, 6.683, 9.431], [5.733, 9.522, 14.157], [8.62, 5.064, 6.655], [3.021, 6.167, 7.961], [4.199, 1.71, 12.438], [8.69, 4.0, 11.188], [4.851, 8.568, 10.45], [7.726, 3.008, 12.083], [2.549, -0.579, 14.711], [8.456, 4.001, 14.893], [7.288, 5.961, 11.799], [2.45, 4.68, 5.752], [6.457, 4.384, 7.984], [3.416, 8.642, 6.216], [3.221, 0.674, 7.394], [8.232, 5.805, 9.221], [1.993, 8.897, 7.012], [6.089, 3.212, 6.932], [8.752, 6.024, 17.851], [8.752, 9.887, 7.277], [2.376, 6.126, 6.446], [6.188, 8.374, 7.767], [5.011, 3.895, 5.929], [3.893, 1.797, 9.866], [2.175, 4.643, 11.928], [3.612, 0.904, 11.176], [9.232, 0.253, 5.977], [8.502, 5.589, 10.788], [9.668, 8.047, 12.091], [0.744, 7.982, 7.538], [3.233, 3.182, 7.747], [9.786, 8.64, 7.449], [1.109, 7.526, 9.07], [7.53, 5.58, 7.771], [8.826, 3.444, 6.556], [0.48, 1.343, 7.595], [0.002, 1.269, 6.035], [3.533, 9.895, 5.185], [2.165, 5.576, 10.584], [3.462, 3.5, 6.148], [7.404, 2.807, 6.084], [4.726, 8.61, 7.149], [8.807, 0.345, 8.596], [3.287, 2.171, 5.241], [3.58, 6.166, 17.936], [3.953, 1.818, 8.296], [2.027, 0.68, 11.284], [2.821, 0.724, 5.788], [3.73, 4.353, 12.322], [9.991, 2.781, 5.628], [7.846, 1.46, 11.592], [9.069, 2.975, 8.098], [7.579, 6.476, 13.306], [6.768, 6.92, 7.348], [9.789, 1.638, 8.655], [0.836, 6.633, 6.608], [4.779, 3.198, 12.764], [7.237, 9.408, 7.103], [4.33, 10.004, 10.936], [10.422, 1.808, 10.096], [1.477, 3.231, 11.595], [3.229, 7.18, 5.535], [1.272, 0.677, 5.274], [8.341, 5.474, 14.261], [6.164, 3.418, 11.954], [6.027, 8.615, 9.348], [7.772, 8.445, 15.94], [8.823, 4.359, 19.842], [6.179, 0.553, 19.864], [9.948, 4.341, 23.455], [1.891, 4.347, 23.494], [7.459, 2.599, 21.686], [5.349, 2.493, 16.17], [0.743, 9.592, 23.075], [7.338, 3.806, 16.084], [9.986, 2.591, 21.497], [1.892, 7.84, 23.494], [0.815, 4.356, 19.522], [4.693, 4.353, 23.436], [10.209, -0.859, 19.372], [3.324, 7.846, 21.959], [1.753, 8.146, 14.334], [2.252, 7.852, 18.325], [3.611, 4.205, 19.683], [4.694, 0.852, 23.437], [3.468, 7.554, 19.926], [9.985, 6.093, 21.498], [4.734, 6.098, 21.477], [5.228, 7.746, 16.184], [8.857, 0.859, 19.886], [8.576, 4.349, 21.982], [8.744, 7.85, 19.725], [8.576, 0.849, 21.982], [0.744, 6.094, 23.076], [7.462, 6.101, 21.686], [5.984, 9.601, 23.069], [4.693, 7.85, 23.433], [2.35, 0.871, 18.259], [0.745, 2.592, 23.076], [2.205, 9.593, 21.676], [4.733, 2.596, 21.481], [1.258, -0.823, 17.869], [8.794, -0.791, 17.948], [3.728, 9.599, 18.5], [5.986, 2.6, 23.069], [8.521, -0.017, 14.025], [6.278, 6.021, 17.8], [7.133, 4.351, 23.499], [8.734, 2.548, 18.003], [2.208, 2.596, 21.679], [9.949, 7.849, 23.454], [7.564, 4.345, 18.205], [1.393, 2.585, 17.823], [1.895, 0.842, 23.494], [3.684, 1.49, 19.627], [5.986, 6.1, 23.066], [3.829, 1.253, 16.678], [1.084, 6.178, 17.913], [4.966, 6.125, 19.412], [2.222, 4.472, 17.97], [6.098, 4.301, 19.739], [3.325, 0.845, 21.962], [7.136, 0.852, 23.504], [7.458, 9.602, 21.687], [10.257, 2.611, 19.37], [7.133, 7.852, 23.5], [3.324, 4.348, 21.962], [7.525, 7.879, 17.913], [2.205, 6.096, 21.674], [8.576, 7.851, 21.98], [0.882, 0.887, 19.696], [5.03, 3.286, 14.357], [0.746, 7.901, 19.687], [4.732, 9.599, 21.48], [9.953, 0.843, 23.45], [9.984, 9.589, 21.495], [10.131, 6.131, 19.356], [7.506, 0.782, 18.321], [10.042, 3.982, 15.31], [6.029, 7.911, 19.572], [6.715, 0.803, 15.998], [0.775, 5.196, 14.903], [8.141, 2.992, 13.662], [2.179, 4.775, 15.867], [4.129, -0.884, 16.056], [5.286, 9.564, 19.475], [6.232, 9.614, 17.852], [4.923, 2.85, 19.633], [6.114, 6.647, 13.997], [3.576, 7.45, 13.749], [1.39, 5.283, 13.199], [0.402, 6.863, 15.117], [5.182, 8.01, 13.402], [6.054, 2.446, 18.173], [0.608, 8.334, 12.718], [8.955, 0.366, 12.387], [2.689, 7.881, 16.257], [4.314, 3.981, 16.985], [4.424, 5.939, 15.9], [8.462, 7.814, 13.194], [7.314, 9.864, 15.091], [10.411, 1.304, 12.64]]}, "run_times": ["melt and quench of 2 cells with the learned potential PET-MAD, 64 runs (168 atoms): 2,099 to 6,248 s each on 4 vCPUs (AMD EPYC, Intel Xeon).", "r²SCAN relaxation, 127 runs (168 atoms): 336 to 10,335 s each on 16 vCPUs (AMD EPYC, Intel Xeon).", "HSE06 single point, 4 runs (168 atoms): 605 to 1,280 s each on 16 vCPUs (AMD EPYC, Intel Xeon)."]}